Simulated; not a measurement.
{"reaction": "[Ni(H₂O)₆]²⁺ + C₈H₄O₄²⁻ ⇌ [Ni(C₈H₄O₄)(H₂O)₅] + H₂O", "what": "Binding of C₈H₄O₄²⁻, to give Ni(II) with 1 × phthalate, at a net charge of 0", "ligand": {"name": "phthalate", "as_a_neutral_molecule": "C₈H₆O₄", "SMILES_without_its_movable_protons,_and_with_its_donors_numbered": "[O-:1]C(=[O:2])c1ccccc1C([O-:3])=[O:4]"}, "about": "An equilibrium in water at 25 °C and infinite dilution, of the sort that decides what wet etches, cleans and polishes dissolve and keep in solution. A complex here has one central atom, and is given in its lowest form found, with whatever number of bound waters that has. Ions and ligands are crossed to fill series, so many of these species would really precipitate, polymerise or react further, or form too slowly to be seen, and none of that is considered.", "series": ["Binding of C₈H₄O₄²⁻, to give M(II) with 1 × phthalate, at a net charge of 0", "Binding of L, with a charge of −2, to give Ni(II) with 1 × L, at a net charge of 0", "Binding of C₈H₄O₄²⁻, to give Ni(II) with n × phthalate, at a net charge of +2 − 2n"], "method": {"solvent": "There are two models of the water, both inside a continuum. The fuller one gives each solute 12 explicit outer waters, beyond any that are bound to its centre. The other has no outer waters. The continuum has no hydrogen bonds, and hydrates small or highly charged ions too weakly, so without outer waters a reaction that neutralises charge is often too favourable by many powers of ten.", "structures": "The learned potential OrbMol-v2, with a cheap continuum and corrections from DFT, searched the number of bound waters, the donors, the protons' places, the shape and the conformation. The lowest forms were then relaxed in B3LYP-D4 by PySCF, in C-PCM water with SMD's radii, with def2-SVP on H to F, def2-TZVP on heavier atoms (less the main groups' f functions), and diffuse functions on N, chalcogens and halogens. They were ranked by their free energy in ωB97M-V, the main method, less 8 kJ/mol for each bound water, which is our estimate of its gain from outer waters. The lowest was given outer waters, as were any close second and any likely form with one or two more bound waters, which may last only among outer ones. The lowest of those was then taken, by that method and the potential's vibrations, or by DFT's own where those were in doubt. It's used in every method. The model with no outer waters uses the form from which that cluster was begun, which needn't be its own lowest. Except under its clusters, a species is described below as it is with no outer waters.", "outer_waters": "The learned potential searched about 250 arrangements of the outer waters on that form, and B3LYP-D4 relaxed the whole of the likeliest cluster in which the solute keeps its protons and ligands. Its vibrations are from one-sided differences of DFT's forces, less the potential's estimate of their anharmonic error. A solute X has the chemical potential of X(H₂O)₁₂, less that of (H₂O)₁₂ at a twelfth of the liquid's concentration. One minimum so stands for the liquid's many arrangements. Bound waters may come off as it relaxes, which leaves more than 12 outer ones, and those further ones are subtracted at water's own chemical potential. The solute's conformation isn't searched again among the waters, so it may keep an inner hydrogen bond that they would really open. A free ligand, or an ion with only water's ligands, usually has the mean of two or three independent searches. Any CCSD(T) value with outer waters is ωB97M-V's, plus what CCSD(T) changes in the reaction without them, in which each proton is for this counted as H₃O⁺ less H₂O. There is none if a species has another form among the waters.", "free_energies": "All methods share the terms for nuclear motion: a rigid rotor with B3LYP-D4's unscaled harmonic vibrations, from differences of its forces, with Grimme's free-rotor entropy for modes under about 100 cm⁻¹. Small imaginary wavenumbers, which waters' nearly free turns often give, count as real. The terms include the spin's multiplicity and the symmetry number, which for a complex and its clusters is that of its donors on the nearest ideal polyhedron, halved if it's chiral and its ligand isn't. A linear complex has the whole molecule's, if that is larger. Other forms, conformers and orbital degeneracy aren't counted. Solutes are at 1 mol/L, and water is the pure liquid.", "energies": "Final energies are single points by PySCF, in the def2-TZVPD basis with density fitting, in SMD's continuum of water at 25 °C, with SMD18's radii for Br and I and at least 2 Å for each metal. Elements past Kr have def2's scalar-relativistic core potentials, and there is no other relativity, no spin–orbit coupling and no counterpoise correction. The second continuum is C-PCM, with 1.2 times the van der Waals radii (1.32 Å for H, and at least 2.4 Å for metals) and no surface tensions. The values in a vacuum are on the same structures. There most ions with two or more negative charges don't bind their last electrons, which only the basis holds in. Open shells are unrestricted. Several fillings of the centre's open shell were tried where its levels lie close.", "water": "With outer waters, a water molecule's chemical potential is the step from (H₂O)₁₂ to (H₂O)₁₃, by the means of about 16 searches of each. Without them, it's that of one molecule in the continuum, at 55.34 mol/L.", "properties": "Charges, spins and Wiberg's bond orders are of ωB97M-V's orbitals in SMD, in intrinsic atomic orbitals that are built on the free atoms' Hartree–Fock orbitals. The frontier levels are that calculation's too, where the lowest empty one is often a diffuse state, and the dipole is about the centre of mass.", "tests": "Of 464 species that were searched again with twice the starts, 13 came out over 14 kJ/mol lower with outer waters, which is 2.5 powers of ten in a constant, and 13 as much higher. The largest fall was 25 kJ/mol. Of 925 searches of outer waters on ions that had several, 1 ended over 25 kJ/mol above their middle one, or the lower of two. Such a stray is left out, but wouldn't be noticed in a complex with a ligand, which nearly always has only one. In 189 reactions with no outer waters, ωB97M-V/def2-QZVPPD was 2.9 kJ/mol from the main method on average (4.2% of their free energies' mean size). In 189 reactions with no outer waters, ωB97M-V by Psi4 was 0.9 kJ/mol from the main method on average (1.3% of their free energies' mean size).", "runs": "The runs below include those on rival forms, whose warnings needn't apply to the forms that are used."}, "results": [{"model": "with 12 outer waters", "equation": "[Ni(H₂O)₆]²⁺ + C₈H₄O₄²⁻ ⇌ [Ni(C₈H₄O₄)(H₂O)₅] + H₂O", "known_error": "Against 553 binding constants that were measured, or follow from measured constants, ωB97M-V's values with 12 outer waters were 2.5 powers of ten off on average (50% of their mean size), with a mean error of +1.8. The other methods' average misses were: PBE0-D3(BJ) 3.3, r²SCAN-D4 2.9, CCSD(T) 2.5 (on 131). Between like-charged cases that differ only in the ion or the ligand, the 2741 changes were off by 67% of their measured mean size, and 92% of the 1754 of a power of ten or more had the right sign. Within one oxidation state, the 2708 changes were off by 67% of their measured mean size, and 92% of the 1736 of a power of ten or more had the right sign. The check of ωB97M-V, whose marks were 2 powers of ten, 50% and 85%, was missed. For the 172 with a ligand that we class, like this one, as binding by two donors, the mean error was +2.3, with a standard deviation of 1.8. For the 77 with this case's charges, the mean error was +2.1, with a standard deviation of 2.1. For the 43 with this ion, the mean error was +3.4, with a standard deviation of 2.5. For the 5 with this ligand, the mean error was +2.2, with a standard deviation of 1.7.", "scatter": "Independent searches of one solute's outer waters scatter by about 6 kJ/mol, which here is a standard deviation of about 1.3 in the value.", "log₁₀ K of binding": {"ωB97M-V": 7.7, "PBE0-D3(BJ)": 8.2, "r²SCAN-D4": 8.2}, "agreement": "The 3 methods agree in sign, and span 0.5, or 6% of ωB97M-V's value. They share the structures and the model of the water, whose errors aren't in that spread."}, {"model": "with no outer waters", "equation": "[Ni(H₂O)₆]²⁺ + C₈H₄O₄²⁻ ⇌ [Ni(C₈H₄O₄)(H₂O)₅] + H₂O", "known_error": "Against 553 binding constants that were measured, or follow from measured constants, ωB97M-V's values with no outer waters were 9.3 powers of ten off on average (185% of their mean size), with a mean error of +9.3. The other methods' average misses were: PBE0-D3(BJ) 10.0, r²SCAN-D4 10.1, LC-ωPBE-D3(BJ) 10.4, CCSD(T) 9.1 (on 188). Between like-charged cases that differ only in the ion or the ligand, the 2741 changes were off by 121% of their measured mean size, and 93% of the 1754 of a power of ten or more had the right sign. Within one oxidation state, the 2708 changes were off by 120% of their measured mean size, and 93% of the 1736 of a power of ten or more had the right sign. The check of ωB97M-V, whose marks were 2 powers of ten, 50% and 85%, was missed. For the 172 with a ligand that we class, like this one, as binding by two donors, the mean error was +9.8, with a standard deviation of 4.6. For the 77 with this case's charges, the mean error was +10.2, with a standard deviation of 3.4. For the 43 with this ion, the mean error was +9.3, with a standard deviation of 5.4. For the 5 with this ligand, the mean error was +10.5, with a standard deviation of 3.6.", "log₁₀ K of binding": {"ωB97M-V": 12.4, "PBE0-D3(BJ)": 13.3, "r²SCAN-D4": 14.0, "LC-ωPBE-D3(BJ)": 12.2}, "agreement": "The 4 methods agree in sign, and span 1.8, or 15% of ωB97M-V's value. They share the structures and the model of the water, whose errors aren't in that spread.", "in_another_continuum": {"ωB97M-V in C-PCM": 20.6}}], "free_energy's_parts_kJ_per_mol": {"ωB97M-V energy in a vacuum": -1628.2, "ωB97M-V SMD solvation": 1524.7, "B3LYP-D4 nuclear motion, with spin and symmetry": 32.5, "total with no outer waters": -70.9, "ωB97M-V change to the model with outer waters": 26.8, "total with 12 outer waters": -44.2}, "species": [{"species": "[Ni(H₂O)₆]²⁺", "spin": "triplet", "spins_tried": ["triplet"], "ωB97M-V_⟨S²⟩": 2.003, "coordination_number": 6, "shape": "octahedral", "bonds_to_the_centre": [{"donor": "H₂O", "B3LYP-D4_lengths_Å": [2.083, 2.084, 2.085, 2.086, 2.086, 2.088], "ωB97M-V_bond_orders": [0.17, 0.17, 0.17, 0.17, 0.17, 0.16]}], "ωB97M-V_charges_e": {"Ni": 1.42, "H₂O, on average": 0.1}, "ωB97M-V_spin_on_the_centre": 1.78, "most_positive_proton": {"on": "O", "ωB97M-V_charge_e": 0.436, "B3LYP-D4_bond_length_Å": 0.972}, "ωB97M-V_levels_eV": {"highest filled": -11.33, "lowest empty": 0.349}, "ωB97M-V_dipole_D": 3.65, "ωB97M-V_SMD_solvation_energy_kJ_per_mol": -916.6, "B3LYP-D4_zero_point_energy_kJ_per_mol": 390.5, "B3LYP-D4_symmetric_stretch_of_the_bonds_to_the_centre_cm⁻¹": 361, "symmetry_number": 24, "searched": {"relaxations by the learned potential": 264, "constitutions ranked by DFT": 7, "forms that DFT began to relax": 5}, "its_clusters_with_outer_waters": [{"hydrogen_bonds_given_to_the_outer_waters": 12, "hydrogen_bonds_taken_from_them": 6, "ωB97M-V_charge_on_them_e": 0.51, "B3LYP-D4_bonds_to_the_centre_Å": {"H₂O": [2.1, 2.103, 2.104, 2.112, 2.113, 2.114]}, "ωB97M-V_chemical_potential_less_that_with_no_outer_waters_kJ_per_mol": -19.2}, {"hydrogen_bonds_given_to_the_outer_waters": 12, "hydrogen_bonds_taken_from_them": 5, "ωB97M-V_charge_on_them_e": 0.55, "B3LYP-D4_bonds_to_the_centre_Å": {"H₂O": [2.098, 2.099, 2.101, 2.102, 2.119, 2.124]}, "ωB97M-V_chemical_potential_less_that_with_no_outer_waters_kJ_per_mol": -19.9}, {"hydrogen_bonds_given_to_the_outer_waters": 12, "hydrogen_bonds_taken_from_them": 5, "ωB97M-V_charge_on_them_e": 0.56, "B3LYP-D4_bonds_to_the_centre_Å": {"H₂O": [2.079, 2.094, 2.108, 2.108, 2.121, 2.14]}, "ωB97M-V_chemical_potential_less_that_with_no_outer_waters_kJ_per_mol": -19.3}]}, {"species": "C₈H₄O₄²⁻", "spin": "singlet", "ωB97M-V_most_negative_donor's_charge_e": -0.77, "ωB97M-V_levels_eV": {"highest filled": -8.774, "lowest empty": 1.105}, "ωB97M-V_dipole_D": 17.43, "ωB97M-V_SMD_solvation_energy_kJ_per_mol": -867.9, "B3LYP-D4_zero_point_energy_kJ_per_mol": 273.7, "symmetry_number": 2, "searched": {"relaxations by the learned potential": 176, "constitutions ranked by DFT": 1, "forms that DFT began to relax": 1}, "its_clusters_with_outer_waters": [{"hydrogen_bonds_given_to_the_outer_waters": 0, "hydrogen_bonds_taken_from_them": 8, "ωB97M-V_charge_on_them_e": -0.6, "ωB97M-V_chemical_potential_less_that_with_no_outer_waters_kJ_per_mol": -38.0}, {"hydrogen_bonds_given_to_the_outer_waters": 0, "hydrogen_bonds_taken_from_them": 8, "ωB97M-V_charge_on_them_e": -0.59, "ωB97M-V_chemical_potential_less_that_with_no_outer_waters_kJ_per_mol": -31.3}, {"hydrogen_bonds_given_to_the_outer_waters": 0, "hydrogen_bonds_taken_from_them": 9, "ωB97M-V_charge_on_them_e": -0.59, "ωB97M-V_chemical_potential_less_that_with_no_outer_waters_kJ_per_mol": -35.0}]}, {"species": "[Ni(C₈H₄O₄)(H₂O)₅]", "spin": "triplet", "spins_tried": ["triplet"], "ωB97M-V_⟨S²⟩": 2.003, "coordination_number": 6, "shape": "octahedral", "opposite_each_other": ["H₂O and H₂O", "H₂O and H₂O", "H₂O and carboxyl O of C₈H₄O₄"], "bonds_to_the_centre": [{"donor": "carboxyl O of C₈H₄O₄", "B3LYP-D4_lengths_Å": [2.016], "ωB97M-V_bond_orders": [0.2]}, {"donor": "H₂O", "B3LYP-D4_lengths_Å": [2.087, 2.098, 2.099, 2.107, 2.109], "ωB97M-V_bond_orders": [0.17, 0.17, 0.15, 0.16, 0.15]}], "ωB97M-V_charges_e": {"Ni": 1.39, "C₈H₄O₄": -1.61, "H₂O, on average": 0.04}, "ωB97M-V_spin_on_the_centre": 1.78, "most_positive_proton": {"on": "O", "ωB97M-V_charge_e": 0.434, "B3LYP-D4_bond_length_Å": 0.971}, "ωB97M-V_levels_eV": {"highest filled": -9.111, "lowest empty": 0.595}, "ωB97M-V_dipole_D": 15.58, "ωB97M-V_SMD_solvation_energy_kJ_per_mol": -229.0, "B3LYP-D4_zero_point_energy_kJ_per_mol": 609.2, "symmetry_number": 4, "searched": {"relaxations by the learned potential": 220, "constitutions ranked by DFT": 31, "forms that DFT began to relax": 8}, "other_forms": [{"form": "[Ni(C₈H₄O₄)(H₂O)₄]", "spin": "triplet", "shape": "octahedral", "donors": {"carboxyl O of C₈H₄O₄": 2, "H₂O": 4}, "free_energy_above_it_with_no_outer_waters_kJ_per_mol": {"ωB97M-V": 3.1, "PBE0-D3(BJ)": 8.3, "r²SCAN-D4": 8.1, "LC-ωPBE-D3(BJ)": 3.6}}], "B3LYP-D4_harmonic_wavenumbers_cm⁻¹": "36 52 72 81 96 100 107 115 125 133 143 148 157 170 177 194 211 215 230 254 271 279 297 335 340 345 351 369 372 382 414 440 444 458 462 572 575 584 590 596 613 654 664 696 735 776 801 819 834 847 858 904 916 962 992 1030 1056 1099 1157 1162 1189 1279 1354 1421 1437 1476 1505 1540 1570 1577 1583 1594 1605 1606 1624 1654 3149 3181 3189 3190 3197 3204 3307 3750 3752 3799 3800 3802 3824 3826", "B3LYP-D4_atoms_Å": "Ni 0.000 0.000 0.000; O -2.303 -2.018 -2.173; C -2.119 -1.070 -2.991; O -2.642 0.073 -2.900; C -1.205 -1.369 -4.163; C -1.745 -1.578 -5.437; C -0.919 -1.946 -6.504; C 0.455 -2.116 -6.304; C 1.002 -1.910 -5.035; C 0.184 -1.525 -3.964; C 0.776 -1.232 -2.614; O 0.222 -0.273 -1.985; O 1.744 -1.905 -2.179; H -2.821 -1.466 -5.592; H -1.352 -2.107 -7.494; H 1.101 -2.404 -7.136; H 2.075 -2.026 -4.871; O -1.075 -1.782 0.162; O 1.077 1.813 -0.021; O -0.290 0.306 2.057; O 1.812 -1.004 0.333; O -1.738 1.082 -0.500; H -1.605 -1.902 -0.676; H -1.725 -1.764 0.881; H 1.991 1.699 -0.327; H 0.687 2.468 -0.623; H -0.159 1.232 2.318; H -1.174 0.071 2.383; H 1.945 -1.444 -0.556; H 1.736 -1.722 0.980; H -2.437 1.024 0.169; H -2.144 0.735 -1.338", "its_clusters_with_outer_waters": [{"hydrogen_bonds_given_to_the_outer_waters": 6, "hydrogen_bonds_taken_from_them": 7, "ωB97M-V_charge_on_them_e": 0.04, "B3LYP-D4_bonds_to_the_centre_Å": {"carboxyl O of C₈H₄O₄": [2.068], "H₂O": [2.083, 2.084, 2.089, 2.099, 2.118]}, "ωB97M-V_chemical_potential_less_that_with_no_outer_waters_kJ_per_mol": -36.5}], "the_first_cluster's_B3LYP-D4_atoms_Å": "Ni 0.000 0.000 0.000; O -2.680 -1.847 -2.116; C -2.396 -0.973 -2.995; O -2.827 0.208 -2.988; C -1.510 -1.442 -4.127; C -2.090 -1.663 -5.381; C -1.334 -2.206 -6.425; C 0.009 -2.538 -6.220; C 0.595 -2.318 -4.972; C -0.149 -1.760 -3.924; C 0.522 -1.450 -2.619; O 0.123 -0.394 -2.027; O 1.429 -2.201 -2.178; H -3.145 -1.425 -5.535; H -1.799 -2.374 -7.399; H 0.601 -2.962 -7.034; H 1.648 -2.557 -4.808; O -1.293 -1.620 0.213; O 1.278 1.645 -0.038; O -0.235 0.409 2.045; O 1.644 -1.291 0.338; O -1.556 1.273 -0.570; H -1.783 -1.743 -0.632; H -2.002 -1.470 0.883; H 2.231 1.401 -0.069; H 1.106 2.323 -0.735; H -0.596 1.326 2.184; H -0.875 -0.181 2.473; H 1.723 -1.689 -0.572; H 1.408 -2.064 0.915; H -2.299 1.350 0.077; H -1.963 0.964 -1.401; O 0.517 -4.561 -0.949; H 0.920 -3.807 -1.430; H -0.404 -4.584 -1.303; O 0.946 -3.609 1.586; H 0.103 -3.509 2.052; H 0.708 -4.017 0.713; O 3.759 0.458 0.159; H 4.215 0.672 0.987; H 3.161 -0.293 0.377; O -1.327 2.866 2.327; H -1.138 3.510 1.593; H -1.191 3.351 3.154; O -0.896 4.609 0.300; H -0.452 4.229 -0.496; H -1.747 4.942 -0.023; O 0.485 3.541 -1.827; H 1.111 4.128 -2.276; H 0.066 2.984 -2.537; O -4.892 -1.579 -0.474; H -5.127 -0.650 -0.690; H -4.118 -1.735 -1.068; O -1.969 -4.469 -2.160; H -2.220 -3.511 -2.192; H -2.705 -4.903 -1.703; O -3.543 1.564 1.279; H -3.546 0.649 1.643; H -2.903 2.072 1.825; O -4.897 1.117 -1.273; H -4.168 0.823 -1.865; H -4.450 1.425 -0.461; O -0.477 1.771 -3.610; H -0.159 1.003 -3.079; H -1.435 1.588 -3.644; O -3.483 -1.143 1.784; H -4.094 -1.382 1.033; H -3.763 -1.672 2.546"}], "run_times": ["a search by a learned potential (OrbMol-v2, with a cheap continuum), with single points by B3LYP-D4 in C-PCM water in PySCF, 3 runs (3 to 19 atoms): 18 to 169 s each on 8 vCPUs (AMD EPYC, Intel Xeon).", "relaxation of the likeliest forms by B3LYP-D4 in C-PCM water, in PySCF, 2 runs (16 to 19 atoms): 53 to 481 s each on 8 vCPUs (AMD EPYC).", "a search by a learned potential (OrbMol-v2, with a cheap continuum), with single points and forces by B3LYP-D4 in C-PCM water in PySCF (19 atoms): 189 s on 8 vCPUs (AMD EPYC).", "relaxation of the likeliest forms by B3LYP-D4 in C-PCM water, in PySCF (3 atoms): 17 s on 4 vCPUs (AMD EPYC).", "vibrations by B3LYP-D4 in C-PCM water, in PySCF (3 atoms): 5 s on 4 vCPUs (AMD EPYC).", "def2-TZVPD single points in PySCF, in four functionals in SMD water, and in ωB97M-V also in C-PCM and a vacuum, 6 runs (3 to 19 atoms): 11 to 470 s each on 4 vCPUs (AMD EPYC).", "vibrations by B3LYP-D4 in C-PCM water, in PySCF, 2 runs (16 to 19 atoms): 187 to 258 s each on 16 vCPUs (AMD EPYC).", "a search of outer waters by a learned potential (OrbMol-v2, with a cheap continuum), 7 runs (52 to 68 atoms): 633 to 1,758 s each on 32 vCPUs (AMD EPYC, Intel Xeon).", "relaxation with outer waters by B3LYP-D4 in C-PCM water, in PySCF, 6 runs (52 to 55 atoms): 518 to 1,260 s each on 16 vCPUs (AMD EPYC, Intel Xeon).", "vibrations with outer waters by B3LYP-D4 in C-PCM water, in PySCF, 22 runs (52 to 68 atoms): 1,376 to 5,423 s each on 32 vCPUs (AMD EPYC, Intel Xeon).", "def2-TZVPD single points in PySCF, in three functionals in SMD water, 3 runs (55 atoms): 1,381 to 1,486 s each on 16 vCPUs (AMD EPYC, Intel Xeon).", "def2-TZVPD single points in PySCF, in three functionals in SMD water, 3 runs (52 atoms): 603 to 685 s each on 32 vCPUs (AMD EPYC).", "a search by a learned potential (OrbMol-v2, with a cheap continuum), with single points and forces by B3LYP-D4 in C-PCM water in PySCF (32 atoms): 1,861 s on 16 vCPUs (AMD EPYC).", "relaxation of the likeliest forms by B3LYP-D4 in C-PCM water, in PySCF (32 atoms): 1,372 s on 16 vCPUs (AMD EPYC).", "def2-TZVPD single points in PySCF, in four functionals in SMD water, and in ωB97M-V also in C-PCM and a vacuum, 4 runs (29 to 32 atoms): 1,520 to 1,994 s each on 8 vCPUs (AMD EPYC).", "vibrations by B3LYP-D4 in C-PCM water, in PySCF, 2 runs (29 to 32 atoms): 1,422 to 2,299 s each on 32 vCPUs (AMD EPYC).", "relaxation with outer waters by B3LYP-D4 in C-PCM water, in PySCF (68 atoms): 2,703 s on 32 vCPUs (AMD EPYC).", "def2-TZVPD single points in PySCF, in three functionals in SMD water (68 atoms): 1,710 s on 60 vCPUs (Intel Xeon)."]}